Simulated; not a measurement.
{"formula": "SrCu2Zn4", "space_group": "I4/mmm", "property": "orbital make-up of the electronic states", "method": {"name": "r²SCAN, with Löwdin's projections of the states", "program": "our DFT code", "known_error": "In our tests on 61 crystals, our DFT code and VASP agreed within 0.05 eV on a centre and 1 point on a share nine times in ten, but another choice of orbitals often changes a share by 10 to 60% of itself, and typically moves a centre by 0.1 eV, or by 0.3 for an early metal's d and 0.7 for a metal's p."}, "notes": ["Our DFT code projects the states on free atoms' orbitals, made orthogonal by Löwdin's method, and our own script averages over energy, so counts and shares are approximate.", "A shell's centre is the mean energy of the middle 80% of its filled states, over all its element's atoms, and its marks are the means around their 10% and 90% points. Its count includes its share of the bonds, so a formally empty shell has one too.", "In our tests against measurement (in arXiv:1505.05245 and arXiv:2007.11150), r²SCAN put the d states of Zn and Cd 1.6 to 3.2 eV too high.", "Energies are from the Fermi level, and states are counted down to −12 eV, or −17 for Zn 3d. A shell may have gaps between its marks, so its centre is a mean and needn't be a level. Weight in a distant band can pull a mark far out, and the centre too.", "Densities of states are of both spins, and are converged to about 5%, except beside narrow peaks and in dips. Those at the Fermi level are averaged over about 0.1 eV, so beside a steep edge they take in its tail.", "The empty d shell of Sr is projected on for the shares, and not for the counts.", "The d shell of Sr is wide enough to take in part of the neighbours' states, so its weight at the Fermi level can be too high."], "caution": "Some of these results are doubtful; see the notes after them.", "structure": {"cell": {"a": 6.651, "c": 5.111}, "sites": [["Sr", "2a", 0, 0, 0], ["Cu", "4d", 0, 0.5, 0.25], ["Zn", "8h", 0.3094, 0.3094, 0]], "relaxed_in": "r²SCAN", "starting_structure": "a calculated one from the Alexandria database"}, "values": {"filled_shells": {"Cu 3d": {"electrons_per_atom": 9.8, "centre_eV": -2.89, "lower_mark_eV": -3.7, "upper_mark_eV": -2.1}, "Zn 3d": {"electrons_per_atom": 10.0, "centre_eV": -7.5, "lower_mark_eV": -7.9, "upper_mark_eV": -7.1}}, "states_at_the_fermi_level_per_eV_per_atom": 0.3, "mean_states_per_eV_per_atom_in_ranges_from_the_fermi_level": {"−1.5 to 0 eV": 0.41, "−0.3 to 0 eV": 0.34, "0 to 0.3 eV": 0.28, "0 to 1.5 eV": 0.24}, "shares_at_the_fermi_level_percent": {"Sr 4d": 27, "Cu 3d": 8, "Zn 3d": 1, "the rest": 64}, "states_at_the_fermi_level_per_eV_per_atom_of_its_element": {"Sr 4d": 0.56, "Cu 3d": 0.082, "Zn 3d": 0.006}}, "ground_state": {"method": "r²SCAN", "program": "our DFT code", "energy_above_hull_meV_per_atom": 104, "magnetic_order": "none"}, "notes_on_the_results": {"notes": ["Within 1.5 eV of the Fermi level the density of states, per eV and atom and averaged over about 0.1 eV, is highest (0.47) at −0.45 eV. Within 1.5 eV of the Fermi level it is lowest (0.20) at +0.95 eV.", "The rest of the states lies in shells that aren't named, such as most elements' outer s, or in no orbital, as between the atoms. At the Fermi level it is so large that the named shells are a poor description. Most metals' empty p shells aren't projected on, so their neighbours' counts and shares take in part of that weight."]}, "run_times": {"this_property": ["Our DFT code, r²SCAN single point with density of states, 2 runs (7 atoms, 9×9×9 k-mesh, 16×16×16 k-mesh for the density of states): 26 to 31 s each on 16 vCPUs (Intel Xeon).", "Of these, the runs added for the analysis of the shells (methods run: r²SCAN) used 6.9 vCPU-minutes.", "Of these, the runs added for the analysis of the Fermi level (methods run: r²SCAN) used 8.3 vCPU-minutes.", "A calculation may also rest on runs that weren't added for it."]}}